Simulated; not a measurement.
{"formula": "NaLiSbCl6", "space_group": "P-31c", "property": "band gap", "method": {"name": "HSE06, without phonons or spin–orbit coupling, but for the values that name the coupling", "program": "dft", "known_error": "We have no test on such magnets, and in our tests on 44 magnetic insulators of 3d metals HSE06 missed the measured gap by 0.7 eV on average."}, "notes": ["The least direct gap is taken within one spin.", "HSE06's band edges were sought on its k-mesh, at points where the ground state's bands lie at or near their edges, and where its own levels pointed to a narrower gap. So a place that symmetry doesn't fix is usually taken from those bands, and is only rough.", "That is with the moments along c, and is only an estimate, since a magnet's band edges may be other states in the two methods.", "Coordinates of k are in the reciprocal axes of the conventional cell.", "The remaining notes are on the crystal's structure and ground state.", "r²SCAN+rVV10 can choose the wrong magnetic order, or give one to a crystal that really has none."], "caution": "The crystal's structure or ground state is in some doubt; see the notes after the results.", "structure": {"cell": {"a": 6.449, "c": 12.102}, "sites": [["Na", "2b", 0, 0, 0], ["Li", "2c", "1/3", "2/3", 0.25], ["Sb", "2d", "2/3", "1/3", 0.25], ["Cl", "12i", 0.0015, 0.3566, 0.6312]], "relaxed_in": "r²SCAN+rVV10", "starting_structure": "a calculated one from the Alexandria database"}, "values": {"band_gap_eV": 0.8, "gap_type": "between opposite spins", "valence_top_at": "near k = (0.35, 0.02, 0.04)", "conduction_bottom_at": "Γ", "least_direct_gap_eV": 2.62, "least_direct_gap_at": "Γ", "band_gap_with_spin_orbit_eV": 0.8, "sizes_of_the_largest_moments_within_atomic_spheres_μB": {"Sb": 0.19, "Cl": 0.11}}, "ground_state": {"method": "r²SCAN+rVV10", "program": "dft", "energy_above_hull_meV_per_atom": 48, "band_gap_eV": 0.28, "band_gap_with_spin_orbit_eV": 0.28, "magnetic_order": "ferromagnetic", "kind_of_order_is_decided_in_this_method": false}, "notes_on_the_results": {"notes": ["The valence top is in the majority spin, and the conduction bottom in the other.", "Spin–orbit coupling doesn't change the gap in r²SCAN+rVV10 on this structure, and so is taken not to change HSE06's.", "The remaining notes are on the crystal's structure and ground state.", "The magnetic order is undecided, since the lowest states are too close to rank with confidence.", "The gap depends on the order: in r²SCAN+rVV10 and on the same k-points, another state, with opposed spins and no net moment, has a gap that is 0.06 eV wider.", "By the formula's charges, its Sb has a partly filled s shell, so in the real crystal those ions may split into two valences, and have no moments. In our tests the lowest forms of BaBiO₃, SrBiO₃ and BiO₂ had two Bi sites and no moments."]}, "run_times": {"this_property": ["HSE06 single point with band energies, 2 runs (18 atoms, 32 k-points, spin-polarised): 65 s (bands at 3 k-points) and 83 s (bands at 4 k-points) on 16 vCPUs (Intel Xeon)."]}}